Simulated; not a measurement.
{"formula": "LiAcZr2N4", "space_group": "Cmcm", "property": "band gap", "method": {"name": "HSE06, without phonons or spin–orbit coupling, but for the values that name the coupling", "program": "dft", "known_error": "In our tests on 27 semiconductors to which it gave under 1 eV, HSE06 missed the measured gap by 0.2 eV on average."}, "notes": ["The change that spin–orbit coupling makes to the gap is from HSE06 made self-consistent with it.", "Coordinates of k are in the reciprocal axes of the conventional cell."], "values": {"band_gap_eV": 0.88, "gap_type": "indirect", "valence_top_at": "Γ", "conduction_bottom_at": "zone-boundary point k = (0, 1, 0)", "least_direct_gap_eV": 1.14, "least_direct_gap_at": "zone-boundary point k = (0, 1, 0)", "band_gap_with_spin_orbit_eV": 0.87, "least_direct_gap_with_spin_orbit_eV": 1.14}, "structure": {"cell": {"a": 3.365, "b": 11.041, "c": 11.225}, "sites": [["Li", "4c", 0, 0.1649, 0.25], ["Ac", "4c", 0, 0.8969, 0.25], ["Zr", "8f", 0, 0.3643, 0.557], ["N", "4a", 0, 0, 0], ["N", "4c", 0, 0.5725, 0.25], ["N", "8f", 0, 0.2599, 0.1063]], "relaxed_in": "r²SCAN", "starting_structure": "a calculated one from the Alexandria database"}, "ground_state": {"method": "r²SCAN", "program": "dft", "energy_above_hull_meV_per_atom": 0, "band_gap_eV": 0.38, "band_gap_with_spin_orbit_eV": 0.38, "magnetic_order": "none"}, "run_times": {"this_property": ["HSE06 single point with band energies (16 atoms, 96 k-points, bands at 1 k-point): 57 s on 32 vCPUs (Intel Xeon).", "HSE06 single point (16 atoms, 24 k-points): 16 s on 16 vCPUs (Intel Xeon).", "HSE06+SOC single point (16 atoms, 24 k-points): 6.6 min on 32 vCPUs (Intel Xeon).", "Together these used 4.1 vCPU-hours."]}}